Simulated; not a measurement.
{"formula": "HoCuS2", "space_group": "Pnma", "property": "point defect", "of": {"defect": "interstitial S"}, "method": {"name": "r²SCAN supercell at one k-point, searched from several starting structures in PBEsol, corrected for its size, and set against HSE06's band edges", "program": "VASP 6.6.1, with our DFT code for the band edges and the permittivity, and pydefect 0.10.1 for the correction"}, "notes": ["Charges from 0 to −2 were calculated, in a supercell of 64 atoms whose images lie 10.0 Å apart. There, at one mean-value k-point, away from Γ, VASP relaxed nine defect structures with PBEsol, and then, with r²SCAN, the best at each charge that the defect held. A relaxation stops, often at its first step in the second functional, once it is predicted to gain under 4 meV more in the first or 8 meV in the second, and that gain is counted. One that runs out of steps may have up to 50 meV left. The size correction (after Kumagai and Oba) uses a static permittivity of 13.4 to 16.3 by axis.", "Aligned by the mean electrostatic potential, HSE06's valence-band top lies 0.63 eV below r²SCAN's, and its conduction-band bottom 0.09 eV above r²SCAN's, whose gap is 1.90 eV with the supercell's settings. The 4f electrons of Ho are held in the core, so any band edge, level or trapping that they would bring is left out. Unless it is said below, a deep level stays put while those edges move, so its depth changes by that edge's shift.", "Only its likeliest places were calculated, so a lower one may have been missed. Only the nearest neighbours are listed, so longer bonds may be left out. HSE06 often makes so wide a gap too narrow, by a few tenths of an eV or, in the widest, by over 2 eV, so levels may lie further from one edge or both than is given, and one just inside the true gap may be missed. The edges' error also passes into the formation energies of charged states, and of those with a shallow or localised carrier.", "The remaining notes are on the crystal's structure and ground state.", "Ho is calculated as trivalent, with its 4f electrons held in the core, so their moment and levels are left out. Its PAW file is pslibrary's, regenerated with an added f projector that was set by agreement with VASP.", "r²SCAN puts Cu's and Ag's filled d levels too high, so such a compound's gap is typically 0.6 to 1.1 eV too narrow, and can close."], "caution": "Some of these results are doubtful; see the notes after them.", "values": {"host_band_gap_eV": 2.63, "stable_charges": [0, -2], "further_charges_may_be_stable": true, "transition_levels": [{"charges": "0/-2", "above_valence_band_eV": 1.73, "below_conduction_band_eV": 0.9}], "formation_energy_with_fermi_level_at_valence_band_top_eV": {"0": 1.31, "-2": 4.77}, "formation_energy_with_fermi_level_in_mid_gap_eV": 1.31, "growth_for_these_energies": {"favours_the_defect": "most", "chemical_potentials_from_elements_at_0_K_eV": {"S": -0.31}, "in_equilibrium_with": ["solid Ho₂S₃ (structure by analogy)", "solid CuS from the Materials Project"]}, "opposite_growth": {"chemical_potentials_from_elements_at_0_K_eV": {"S": -0.82}, "in_equilibrium_with": ["elemental Cu", "solid Ho₂S₃ (structure by analogy)"], "adds_to_formation_energy_eV": 0.51}}, "structure": {"cell": {"a": 13.345, "b": 3.925, "c": 6.225}, "sites": [["Ho", "4c", 0.1342, 0.25, 0.0009], ["Cu", "4c", 0.4562, 0.25, 0.1225], ["S", "4c", 0.2965, 0.25, 0.258], ["S", "4c", 0.4606, 0.25, 0.7452]], "relaxed_in": "r²SCAN", "starting_structure": "a measured one from the Crystallography Open Database"}, "ground_state": {"method": "r²SCAN", "program": "our DFT code", "energy_above_hull_meV_per_atom": 0, "magnetic_order_without_4f_moments": "none"}, "notes_on_the_results": {"notes": ["The level (0/−2) is where those two charges cross, but the charge −1 may be stable between them, since the search for a trapped hole found only one that has at most a quarter of its orbital on any one atom, and whose depth this method can't give. Such a carrier can still be a small polaron that one atom shares with its neighbours. By r²SCAN or r²SCAN+rVV10, with the self-interaction taken out, most that we examined had over two thirds of their orbital on seven atoms. The charge of 0 may not be stable at all, since the state at a charge of −1 may lie lower.", "At a charge of −2, it has 4 Ho at 2.69 to 2.76 Å, 3 S at 2.88 to 2.94 Å and 2 Cu at 3.07 Å, and one S atom has moved 0.9 Å away from it. At a charge of 0, it has 1 S at 2.08 Å and 1 Cu at 2.24 Å, and one S atom has moved 1.2 Å away from it.", "From its element at 0 K, whatever else that would form, it costs 0.31 eV less.", "No run was made at a positive charge, since the search stops where PBEsol shows no level of the defect's own for more holes, so such a state isn't ruled out.", "These further numbers aren't settled. A state at a charge of −1 isn't counted, since a carrier might trap itself more deeply. If it is counted, then by r²SCAN's own states, at 0, −1 and −2, the metastable (−1/−2) lies 1.18 eV below the conduction-band bottom. At a charge of −1 the search for a trapped hole found one that is bound by 1.15 eV, but only 23% of it lies on its leading atom. The distortion that traps the hole costs 0.74 eV, so that its light would peak at 0.73 eV.", "With the Fermi level less than 0.24 eV below the conduction-band bottom its energy is below zero, so it would form until it had pushed the Fermi level back."], "on_the_method": {"known_error": "This sort of defect wasn't checked systematically, but donors' levels deeper than 0.1 eV were 0.4 eV from measured ones on average, and anion vacancies' 0.6 eV; formation energies were 0.5 eV off for Schottky and Frenkel pairs, nearly all in halides, and a like calculation of neutral oxygen vacancies was 0.8 eV off."}}, "run_times": {"this_property": ["Our DFT code, r²SCAN single point (16 atoms, 30 k-points): 13 s on 4 vCPUs (AMD EPYC).", "Our DFT code, HSE06 single point with band energies (16 atoms, 30 k-points, bands at 4 k-points): 3.0 min on 16 vCPUs (AMD EPYC).", "Our DFT code, r²SCAN single point with band energies (16 atoms, 64 k-points, bands at 4 k-points): 20 s on 4 vCPUs (AMD EPYC).", "Our DFT code, r²SCAN DFPT Γ-point phonons, permittivity and Born charges with their ground state (16 atoms, 48 k-points, 384-point k-mesh for the field's response in a reduced basis): 8.2 min on 16 vCPUs (AMD EPYC).", "pydefect, finite-size charge corrections, 15 runs: 2 to 6 s each on 4 vCPUs (AMD EPYC), summing to 46 s.", "Its runs, timed or not, include those on the perfect crystal, and any on an element, but not those behind its hull of competing phases."]}}